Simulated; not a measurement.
{"formula": "Cs2MgI3Br", "space_group": "Immm", "property": "refractive index and optical absorption", "method": {"name": "r²SCAN+rVV10 by independent particles, moved to HSE06's gap, without excitons, local fields, phonons or spin–orbit coupling", "program": "dft", "known_error": "In our tests on 54 crystals with direct gaps over 1.2 eV, it missed the refractive index measured below the gap by 3% on average, while Abbe numbers were about a quarter too high, and absorption near the edge was often only half the measured."}, "notes": ["The onsets share the error of HSE06's gap. In our tests on 150 semiconductors to which it gave 1 to 4 eV, HSE06 missed the measured gap by 0.3 eV on average, and was up to about 1 eV too narrow in ionic ones.", "The remaining notes are on the crystal's structure and ground state.", "The gap of a halide in r²SCAN+rVV10 is typically 25 to 35% too narrow, by our tests.", "With spin–orbit coupling a gap in r²SCAN+rVV10 is usually too narrow, so it needn't be nearer the real one than the gap without."], "caution": "Some of these results are doubtful; see the notes after them.", "structure": {"cell": {"a": 5.401, "b": 5.791, "c": 18.826}, "sites": [["Cs", "4i", 0, 0, 0.3588], ["Mg", "2a", 0, 0, 0], ["I", "2d", 0.5, 0, 0.5], ["I", "4i", 0, 0, 0.1563], ["Br", "2b", 0, 0.5, 0.5]], "relaxed_in": "r²SCAN+rVV10", "starting_structure": "a calculated one from the Alexandria database"}, "values": {"refractive_index_at_long_wavelengths": 1.85, "electronic_permittivity": 3.42, "refractive_index_at_589_nm": 1.9, "refractive_index_at_589_nm_by_polarisation": {"along a": 1.87, "along b": 1.91, "along c": 1.91}, "birefringence_at_long_wavelengths": 0.034, "birefringence_at_589_nm": 0.042, "abbe_number": 25, "onset_of_direct_absorption_at_1_per_μm_eV": 4.11, "onset_above_band_gap_eV": 0.17, "onset_of_direct_absorption_at_10_per_μm_eV": 5.47, "direct_absorption_at_589_nm_per_μm": 0, "efficiency_of_an_ideal_solar_cell_0.5_μm_thick_by_direct_absorption_percent": 0.0}, "ground_state": {"method": "r²SCAN+rVV10", "program": "dft", "energy_above_hull_meV_per_atom": 21, "magnetic_order": "none"}, "notes_on_the_results": {"notes": ["Every transition is moved up by 0.35 eV, which makes the least direct gap 4.08 eV, as in HSE06. The band gap in HSE06 is 3.94 eV, and without phonons nothing is absorbed between the two.", "The transition across r²SCAN+rVV10's least direct gap, at Γ, is allowed: its Kane energy 2|p|²/m is 3.15 eV, as a mean over polarisations (0.00 along a, 3.5 along b and 6.0 along c). That is summed over the 2 transitions within about 0.03 eV of the lowest.", "The polarisations' onsets lie close together: their spread, from where one reaches 1 per μm to where all do, is 0.07 eV.", "Up to 11 eV, the mean ε₂, smoothed by 0.1 eV, has a peak of 6.3 at 7.6 eV.", "Spin–orbit coupling, which is left out, narrows the least direct gap by 0.34 eV, and may move the onsets by as much."]}, "run_times": {"this_property": ["HSE06 single point with band energies (7 atoms, 25 k-points, bands at 7 k-points): 14 s on 16 vCPUs (Intel Xeon).", "r²SCAN+rVV10 single point with independent-particle optics (7 atoms, 64 k-points, 93 bands, k·p interpolation between the k-points): 87 s on 4 vCPUs (Intel Xeon).", "r²SCAN+rVV10 single point with independent-particle optics (7 atoms, 64 k-points, 1 k-point for the optics, 23 empty bands): 62 s on 4 vCPUs (Intel Xeon).", "Together these used 14 vCPU-minutes."]}}